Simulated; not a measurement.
{"material": "amorphous SiO₂/largely crystalline HfO₂ with an oxide layer of 75% Tc and 25% Ba", "family": "dipole layers between amorphous silica and largely crystalline hafnia", "design": {"dopant": "Tc", "codopant": "Ba", "share": 25}, "added_cations_1e14_per_cm2": {"Ba": 1.81, "Tc": 5.44}, "method": "Learned potentials made this structure. NEP89 quenched the two films, and PET-MAD relaxed them, and then, with every mass set to 25 u, melted the middle of the stack at 5000 K, held it at 3200 K for 4.5 ps, cooled it to 1400 K in 9 ps and then to 100 K, and relaxed it. r²SCAN at 500 eV (PAW, Γ point, dipole correction) then relaxed it for up to 12 steps, towards 0.12 eV/Å. Atoms tagged 0 stayed where the potentials put them, and those tagged 2 moved as one body. The undoped stacks' and crystalline oxides' values were calculated beforehand in the DFT code, with the same PAW files. A threshold shift is the vacuum step of a blank, which is the same stack with a layer of HfO₂, less this stack's. In trials with Tc alone, no chain of bonds joined the silica to the hafnia in 8 of 11 cells. The shift of such a cell is that of two separate faces with the oxide between them, and not of a bonded gate stack.", "check_against_measurements": "This method missed its check: for six elements, differences between mean shifts were 0.32 V off, where 0.25 was allowed and predicting no change gives 0.44. That supports a large change's direction, and not its size. The other quantities are unchecked. No measured shift was compared for Ba. No measured shift was compared for Tc.", "limits": "There is no silicon channel, gate metal or fixed charge, and the layer was put at the interface by hand. The potentials have no explicit long-range electrostatics. PET-MAD's energies favour large dipoles more than r²SCAN's do, so it probably exaggerates differences between layers. The slab's free faces can set its gap. The melt's height is fixed by an assumed volume for each oxide, which the added thickness mostly repeats.", "note": "This is one small glass. Its step scatters from glass to glass by 0.6 to 1.2 V, depending on the layer, so only the mean of many is a prediction. A state's shares are as the DFT code divides it among the atoms, and another division would give other shares.", "zero_of_the_shifts": "The blank only adds HfO₂ to HfO₂, which should shift nothing, yet its vacuum step lies 0.26 ± 0.05 V from that of the stack with no layer, for an unknown cause. So the zero of these shifts is unsure by about that much, and those from the blank were mostly more negative than the measured ones.", "r2SCAN": {"vacuum_step_hafnia_less_silica_eV": 0.16, "slab_gap_eV": 1.638, "highest_filled_state_shares": {"O": 0.95, "Si": 0.0, "Hf": 0.05, "Ba": 0.0, "Tc": 0.0}, "lowest_empty_state_shares": {"O": 0.51, "Si": 0.01, "Hf": 0.0, "Ba": 0.0, "Tc": 0.48}, "threshold_shift_V": -1.709, "largest_force_left_eV_per_angstrom": 0.185, "dopants": {"Ba": {"effective_coordination_number": 6.49, "oxygen_bond_angstrom": 2.803, "share_of_its_oxygens_on_Si": 0.0, "share_of_its_oxygens_on_Hf": 0.46}, "Tc": {"effective_coordination_number": 3.91, "oxygen_bond_angstrom": 1.71, "share_of_its_oxygens_on_Si": 0.08, "share_of_its_oxygens_on_Hf": 0.17}}, "Si_O_Si_bridges": 47, "oxygens_on_one_Si": 2, "O_O_bonds": 0}, "structure_from_the_learned_potentials": {"cell_angstrom": [10.5, 10.5, 32.0], "elements": "O O Si O O O O O O O Si O O O Si Si O O Si Si O O Si Si O O Si O Si Si O Si Si Si Si Si O Si Si O Si O Si O O O O O Si O O O O O O Si O O O O O O O Si O O Si O O O O O Hf O O Hf O O O O O Hf Hf Hf O Hf O O O O Hf O O O Hf O O Hf Hf O O O O O O O Hf O O O Hf Hf Hf O O O O O O O O Hf O O O Hf Hf Hf O Hf O Hf O O Hf O O O O Hf Hf Hf O O Ba O O Tc Tc O O O O Ba O O O Tc Tc O O O O O O O O O O O O Tc O O Tc", "tags": "0101110100101101000010010111110001110000000001010000111101111101111110002112122122111122222122111122112112122111211221212211211212222112112212211111111111111111111111111111111", "positions_angstrom": [[8.918, 8.432, 8.464], [3.182, 0.34, 12.268], [9.775, 1.052, 7.23], [7.889, 10.076, 10.17], [7.482, 7.568, 10.856], [5.605, 0.365, 11.164], [4.837, 8.443, 8.062], [8.744, 6.286, 13.122], [6.283, 1.078, 8.678], [0.777, 1.049, 6.643], [4.465, 7.008, 11.595], [5.702, 6.305, 5.634], [0.832, 0.123, 11.009], [4.823, 6.796, 10.043], [7.134, 6.383, 6.506], [1.57, 0.263, 12.452], [3.78, 4.45, 5.379], [2.109, 9.531, 5.518], [1.842, 8.138, 6.359], [5.511, 2.351, 8.032], [8.053, 8.745, 13.247], [2.535, 3.349, 7.332], [4.111, 5.93, 6.029], [7.858, 3.732, 10.384], [6.579, 3.515, 7.809], [1.228, 9.422, 13.31], [0.463, 1.381, 10.044], [3.043, 6.225, 11.781], [8.507, 7.58, 12.17], [8.519, 8.598, 10.015], [4.159, 5.885, 7.653], [8.142, 3.76, 7.531], [2.794, 3.078, 8.901], [0.449, 2.993, 12.566], [2.895, 4.61, 11.548], [8.584, 4.655, 12.935], [8.94, 2.442, 6.931], [2.239, 0.499, 6.216], [9.228, 8.556, 6.873], [8.087, 7.658, 6.104], [5.133, 6.892, 8.496], [8.111, 5.044, 6.506], [3.501, 2.99, 6.068], [4.367, 2.756, 9.101], [4.866, 2.257, 6.558], [10.44, 2.53, 11.069], [2.849, 6.98, 5.71], [6.4, 4.397, 10.653], [3.508, 9.333, 8.391], [3.264, 0.193, 7.497], [6.653, 6.576, 8.048], [2.259, 8.384, 7.928], [9.672, 8.261, 11.193], [9.756, 3.658, 13.5], [1.654, 4.059, 12.415], [4.234, 10.024, 11.35], [0.204, 7.961, 6.416], [2.582, 4.297, 9.975], [7.614, 2.135, 10.651], [5.57, 6.213, 12.475], [4.458, 8.56, 12.026], [1.052, 1.607, 13.191], [8.663, 4.085, 9.042], [6.838, 0.789, 10.182], [3.52, 9.759, 9.926], [7.02, 4.194, 13.203], [5.804, 4.631, 12.157], [1.833, 1.877, 9.36], [8.208, 4.088, 16.209], [9.102, 10.183, 6.621], [2.8, 1.732, 5.285], [9.939, 0.973, 8.85], [10.252, 8.022, 26.288], [1.527, 5.052, 22.993], [8.093, 3.057, 21.897], [6.751, 2.774, 26.29], [5.933, 10.011, 17.919], [1.504, 4.067, 26.662], [3.251, 1.299, 24.901], [4.925, 0.052, 23.064], [10.25, 9.274, 24.704], [3.252, 2.773, 26.288], [3.662, 3.918, 22.5], [9.959, 9.073, 22.553], [2.894, 7.577, 21.511], [2.866, 8.328, 19.562], [8.502, 1.628, 26.715], [3.251, 6.55, 24.903], [6.753, 6.549, 24.902], [8.5, 9.317, 26.662], [8.502, 5.437, 25.19], [2.005, 6.57, 19.257], [10.252, 6.551, 24.899], [1.5, 1.626, 26.713], [1.518, 0.974, 21.399], [4.434, 4.21, 14.913], [1.505, 10.134, 22.986], [9.832, 3.997, 22.5], [3.252, 8.023, 26.29], [5.001, 1.627, 26.714], [0.262, 7.582, 21.708], [3.294, 9.3, 17.708], [10.251, 1.3, 24.902], [9.373, 0.454, 18.179], [5.409, 8.115, 22.352], [5.002, 6.877, 26.714], [3.916, 5.434, 19.039], [6.751, 9.272, 24.706], [10.251, 4.024, 24.708], [7.215, 10.244, 20.75], [6.692, 9.69, 22.547], [8.597, 1.253, 21.039], [6.753, 8.022, 26.289], [8.458, 5.43, 23.118], [8.485, 0.202, 23.028], [4.997, 4.068, 26.663], [8.498, 4.069, 26.664], [3.025, 10.038, 20.796], [6.752, 1.3, 24.903], [5.023, 5.446, 23.127], [8.504, 6.876, 26.715], [5.001, 0.186, 25.19], [8.078, 8.114, 22.43], [5.247, 3.196, 21.595], [3.251, 4.023, 24.704], [1.381, 6.039, 21.2], [6.727, 6.459, 22.59], [1.5, 0.187, 25.187], [0.958, 9.107, 18.735], [5.001, 5.437, 25.19], [5.001, 9.317, 26.663], [8.5, 0.188, 25.189], [6.751, 4.022, 24.706], [3.869, 2.262, 16.771], [3.499, 9.126, 22.591], [1.5, 9.318, 26.66], [10.314, 4.903, 20.876], [10.422, 2.175, 21.747], [3.252, 9.272, 24.705], [10.252, 2.773, 26.29], [6.694, 3.771, 20.438], [1.501, 5.437, 25.19], [1.5, 6.877, 26.715], [6.765, 5.811, 20.774], [7.352, 7.973, 19.176], [2.636, 2.255, 22.26], [9.63, 0.251, 14.632], [8.133, 10.008, 14.568], [4.818, 9.254, 16.826], [1.066, 6.598, 13.902], [1.815, 3.388, 15.248], [4.767, 10.216, 15.443], [5.42, 4.156, 18.835], [6.583, 2.134, 17.2], [2.934, 8.068, 15.251], [5.44, 7.715, 16.494], [4.314, 3.952, 12.09], [1.385, 8.097, 14.575], [0.564, 0.214, 18.192], [10.15, 10.29, 20.955], [8.808, 6.701, 17.234], [3.132, 4.804, 20.762], [7.018, 0.76, 14.34], [1.141, 0.481, 16.645], [1.359, 1.35, 19.265], [7.56, 2.14, 19.554], [8.286, 4.602, 18.934], [0.238, 8.363, 15.777], [8.846, 4.523, 11.365], [0.161, 4.594, 17.455], [7.826, 9.337, 16.092], [3.272, 3.69, 16.022], [4.572, 7.313, 19.157], [3.062, 4.957, 17.258], [9.026, 5.001, 17.436]]}, "structure_after_r2SCAN": {"cell_angstrom": [10.5, 10.5, 32.0], "elements": "O O Si O O O O O O O Si O O O Si Si O O Si Si O O Si Si O O Si O Si Si O Si Si Si Si Si O Si Si O Si O Si O O O O O Si O O O O O O Si O O O O O O O Si O O Si O O O O O Hf O O Hf O O O O O Hf Hf Hf O Hf O O O O Hf O O O Hf O O Hf Hf O O O O O O O Hf O O O Hf Hf Hf O O O O O O O O Hf O O O Hf Hf Hf O Hf O Hf O O Hf O O O O Hf Hf Hf O O Ba O O Tc Tc O O O O Ba O O O Tc Tc O O O O O O O O O O O O Tc O O Tc", "tags": "0101110100101101000010010111110001110000000001010000111101111101111110002112122122111122222122111122112112122111211221212211211212222112112212211111111111111111111111111111111", "positions_angstrom": [[8.918, 8.432, 8.464], [3.179, 0.382, 12.24], [9.775, 1.052, 7.23], [7.876, 10.076, 10.167], [7.453, 7.526, 10.764], [5.583, 0.368, 11.126], [4.837, 8.443, 8.062], [8.656, 6.299, 13.112], [6.283, 1.078, 8.678], [0.777, 1.049, 6.643], [4.45, 7.028, 11.586], [5.702, 6.305, 5.634], [0.815, 0.149, 11.035], [4.8, 6.794, 10.034], [7.134, 6.383, 6.506], [1.574, 0.325, 12.469], [3.78, 4.45, 5.379], [2.109, 9.531, 5.518], [1.842, 8.138, 6.359], [5.511, 2.351, 8.032], [7.752, 8.683, 13.189], [2.535, 3.349, 7.332], [4.111, 5.93, 6.029], [7.84, 3.738, 10.385], [6.579, 3.515, 7.809], [1.261, 9.509, 13.376], [0.453, 1.396, 10.055], [3.02, 6.266, 11.769], [8.382, 7.568, 12.149], [8.505, 8.598, 10.015], [4.159, 5.885, 7.653], [8.142, 3.76, 7.531], [2.794, 3.078, 8.901], [0.42, 3.039, 12.558], [2.857, 4.652, 11.538], [8.533, 4.668, 12.957], [8.94, 2.442, 6.931], [2.239, 0.499, 6.216], [9.228, 8.556, 6.873], [8.087, 7.658, 6.104], [5.133, 6.892, 8.496], [8.111, 5.044, 6.506], [3.501, 2.99, 6.068], [4.367, 2.756, 9.101], [4.866, 2.257, 6.558], [10.413, 2.553, 11.061], [2.849, 6.98, 5.71], [6.365, 4.382, 10.636], [3.508, 9.333, 8.391], [3.264, 0.193, 7.497], [6.653, 6.576, 8.048], [2.259, 8.384, 7.928], [9.591, 8.295, 11.256], [9.719, 3.676, 13.499], [1.584, 4.141, 12.374], [4.215, 10.039, 11.34], [0.204, 7.961, 6.416], [2.584, 4.309, 9.961], [7.609, 2.138, 10.647], [5.565, 6.223, 12.445], [4.457, 8.579, 12.018], [1.08, 1.686, 13.185], [8.663, 4.085, 9.042], [6.832, 0.793, 10.181], [3.494, 9.751, 9.922], [6.97, 4.175, 13.184], [5.77, 4.632, 12.142], [1.828, 1.885, 9.366], [8.034, 4.936, 15.893], [9.102, 10.183, 6.621], [2.8, 1.732, 5.285], [9.939, 0.973, 8.85], [9.73, 8.462, 26.38], [0.993, 5.491, 23.048], [7.608, 3.526, 22.017], [6.23, 3.215, 26.382], [5.697, 10.808, 17.844], [0.983, 4.508, 26.754], [2.73, 1.739, 24.993], [4.398, 0.489, 23.154], [9.728, 9.714, 24.796], [2.73, 3.213, 26.38], [3.166, 4.359, 22.596], [9.461, 9.527, 22.647], [2.416, 8.024, 21.573], [2.461, 8.777, 19.64], [7.98, 2.069, 26.807], [2.73, 6.99, 24.995], [6.231, 6.989, 24.994], [7.979, 9.758, 26.754], [7.98, 5.877, 25.282], [1.575, 7.036, 19.308], [9.731, 6.992, 24.991], [0.979, 2.067, 26.805], [1.017, 1.423, 21.475], [4.599, 4.29, 15.463], [0.992, 10.594, 23.067], [9.363, 4.486, 22.587], [2.73, 8.464, 26.382], [4.48, 2.067, 26.806], [-0.207, 8.041, 21.827], [3.096, 9.826, 17.838], [9.73, 1.741, 24.994], [8.968, 0.871, 18.111], [4.917, 8.574, 22.387], [4.481, 7.317, 26.806], [3.45, 5.862, 19.16], [6.229, 9.713, 24.798], [9.729, 4.464, 24.8], [6.689, 10.74, 20.853], [6.177, 10.154, 22.643], [8.119, 1.722, 21.18], [6.232, 8.462, 26.381], [7.959, 5.894, 23.212], [7.976, 0.66, 23.124], [4.476, 4.508, 26.755], [7.977, 4.509, 26.756], [2.521, 10.484, 20.876], [6.23, 1.74, 24.995], [4.516, 5.902, 23.206], [7.982, 7.317, 26.807], [4.48, 0.627, 25.282], [7.574, 8.581, 22.502], [4.753, 3.643, 21.676], [2.73, 4.464, 24.797], [0.886, 6.497, 21.255], [6.232, 6.914, 22.691], [0.979, 0.628, 25.279], [0.602, 9.59, 18.741], [4.48, 5.878, 25.282], [4.479, 9.758, 26.755], [7.979, 0.628, 25.282], [6.23, 4.462, 24.799], [3.533, 2.488, 17.196], [2.982, 9.581, 22.68], [0.978, 9.758, 26.753], [9.798, 5.388, 20.93], [9.945, 2.652, 21.839], [2.73, 9.712, 24.797], [9.73, 3.213, 26.382], [6.218, 4.212, 20.569], [0.979, 5.878, 25.282], [0.979, 7.317, 26.807], [6.368, 6.231, 20.877], [6.834, 8.468, 19.382], [2.158, 2.691, 22.32], [9.355, 0.383, 14.121], [7.825, 10.205, 14.212], [4.584, 9.879, 16.907], [0.903, 6.747, 14.006], [1.914, 3.577, 15.204], [4.368, 10.595, 15.395], [4.987, 4.627, 18.93], [6.437, 2.881, 17.275], [2.763, 8.133, 15.448], [5.279, 8.34, 16.787], [4.265, 3.991, 12.114], [1.26, 8.233, 14.693], [0.161, 0.684, 18.197], [9.641, 10.743, 21.035], [8.342, 7.4, 17.374], [2.633, 5.24, 20.852], [6.723, 0.856, 13.684], [0.794, 0.982, 16.676], [0.857, 1.834, 19.323], [7.152, 2.632, 19.659], [7.823, 4.98, 18.625], [0.07, 8.604, 15.818], [8.799, 4.536, 11.379], [-0.177, 5.407, 17.403], [7.487, 9.864, 15.823], [3.158, 3.884, 16.286], [4.15, 7.717, 19.29], [2.68, 5.226, 17.343], [8.67, 5.707, 17.307]]}, "run_times": ["melt and quench of 2 cells with the learned potential PET-MAD, 64 runs (175 atoms): 2,248 to 10,662 s each on 4 vCPUs (AMD EPYC, Intel Xeon).", "r²SCAN relaxation, 127 runs (175 atoms): 218 to 2,602 s each on 16 vCPUs (AMD EPYC, Intel Xeon).", "HSE06 single point, 2 runs (175 atoms): 895 to 1,028 s each on 16 vCPUs (AMD EPYC)."]}